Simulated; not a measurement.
{"formula": "Ba2Au3Zn4Bi", "space_group": "P-4m2", "property": "electric field gradients and quadrupole couplings", "method": {"name": "r²SCAN", "program": "dft", "known_error": "These runs use's own PAW data, which differ from the ground state's."}, "notes": ["Spin–orbit coupling is left out, which can move the gradients at and beside Au and Bi. In our tests it moved some heavy elements' by next to nothing, and Bi's in Bi₂Se₃ by over half."], "structure": {"cell": {"a": 4.748, "c": 10.572}, "sites": [["Ba", "2g", 0, 0.5, 0.2588], ["Au", "1a", 0, 0, 0], ["Au", "2g", 0, 0.5, 0.6097], ["Zn", "1c", 0.5, 0.5, 0.5], ["Zn", "1d", 0, 0, 0.5], ["Zn", "2g", 0, 0.5, 0.8548], ["Bi", "1b", 0.5, 0.5, 0]], "relaxed_in": "r²SCAN", "starting_structure": "a calculated one from the Alexandria database"}, "values": {"sites": {"Ba": {"Vzz_1e21_V_per_m2": 1.93, "asymmetry": 0.08, "isotope": "137Ba", "quadrupole_coupling_size_MHz": 11.0, "highest_NQR_line_MHz": 5.51}, "Au1": {"Vzz_1e21_V_per_m2": 8.65, "asymmetry": 0.0, "isotope": "197Au", "quadrupole_coupling_size_MHz": 114, "highest_NQR_line_MHz": 57.2}, "Au2": {"Vzz_1e21_V_per_m2": -14.7, "asymmetry": 0.1, "isotope": "197Au", "quadrupole_coupling_size_MHz": 194, "highest_NQR_line_MHz": 97.1}, "Zn1": {"Vzz_1e21_V_per_m2": 6.63, "asymmetry": 0.0, "isotope": "67Zn", "quadrupole_coupling_size_MHz": 19.6, "highest_NQR_line_MHz": 5.87}, "Zn2": {"Vzz_1e21_V_per_m2": 6.25, "asymmetry": 0.0, "isotope": "67Zn", "quadrupole_coupling_size_MHz": 18.4, "highest_NQR_line_MHz": 5.53}, "Zn3": {"Vzz_1e21_V_per_m2": -3.84, "asymmetry": 0.44, "isotope": "67Zn", "quadrupole_coupling_size_MHz": 11.3, "highest_NQR_line_MHz": 3.28}, "Bi": {"Vzz_1e21_V_per_m2": -55.6, "asymmetry": 0.0, "Vzz_axis": "along c", "isotope": "209Bi", "quadrupole_coupling_size_MHz": 567, "highest_NQR_line_MHz": 94.5}}}, "ground_state": {"method": "r²SCAN", "program": "dft", "energy_above_hull_meV_per_atom": 99, "magnetic_order": "none"}, "notes_on_the_results": {"notes": ["The gradients are for atoms at rest. Vzz is the tensor's principal value of largest size. A coupling is the size of eQVzz/h, for the isotope's tabulated quadrupole moment Q (Stone, IAEA, INDC(NDS)-0833, 2021, and for Bi arXiv:2503.19488). A site's number counts its element's sites in the structure's order.", "By Löwdin's projections in the DFT code, Bi's p orbital along the axis of Vzz holds 1.40 electrons, and the two across it 1.29 each on average. These counts move charge from anions to cations, so they compare only between sites with like neighbours, and to about 0.03 electron. In our tests an imbalance of under 0.2 electron followed the gradient poorly.", "The gradient at Au1 and Au2 is less sure than the known error says. Those of linear gold(I) were 11 to 38% too small, and those of square-planar gold(III) up to 1.9 mm/s off, most of all where the measured one is near zero.", "At Ba, Au1, Au2, Zn1, Zn2 and Zn3, a coarser mesh of k-points may change the gradient by up to a quarter, or by 0.04 × 10²¹ V/m² where it is small."]}, "run_times": {"this_property": ["r²SCAN single point with electric field gradients (10 atoms, 1,620 k-points): 2.0 min on 4 vCPUs (Intel Xeon).", "r²SCAN single point with electric field gradients on a coarser k-mesh as a check (10 atoms, 768 k-points): 44 s on 4 vCPUs (Intel Xeon).", "r²SCAN single point (10 atoms, 384 k-points): 58 s on 4 vCPUs (Intel Xeon).", "Together these used 15 vCPU-minutes."]}}